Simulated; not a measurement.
{"formula": "Y4Mg2C", "space_group": "Cmmm", "property": "surface energy and work function", "of": {"face": "(1 1 0)", "terminations": ["Y, with YC at 0.78 Å beneath it as cut", "Mg, with Y at 0.82 Å beneath it as cut"]}, "method": {"name": "r²SCAN on a slab", "program": "dft", "known_error": "In our r²SCAN tests, work functions were 0.2 eV too low on average and up to 0.7 (37 faces of 16 crystals), and five elements' mean surface energies within 21% of measurement; compounds' are untested."}, "notes": ["The surface stress is rough: in our test on one face of a metal, it went from 0.8 to 1.9 N/m with the mesh and the thickness.", "The cut breaks 20.8 Y–Mg (3.42 to 3.54 Å), 13.0 Y–Y (3.45 to 3.54 Å), 2.6 Mg–Mg (3.32 Å) and 2.6 Y–C (2.49 Å) bonds per nm², for the two new faces together.", "The slab's two sides differ, so its energy and stress are their means, and any pair of numbers is in the order of the terminations.", "The slab is bare and stoichiometric. A learned potential (PET-OMat) chose its cut and starting positions, from which r²SCAN relaxed it, with its middle held. A reconstruction may have been missed, and no other thickness was tried."], "values": {"mean_surface_energy_J_per_m2": 1.14, "work_function_eV": [2.74, 3.24], "mean_tensile_surface_stress_averaged_over_directions_N_per_m": 0.7, "outer_atoms_move_out_from_slab_middle_A": [{"Y": 0.05}, {"Mg": -0.28}]}, "structure": {"cell": {"a": 4.98, "b": 14.435, "c": 5.033}, "sites": [["Y", "2a", 0, 0, 0], ["Y", "2c", 0.5, 0, 0.5], ["Y", "4i", 0, 0.3342, 0], ["Mg", "4j", 0, 0.1741, 0.5], ["C", "2b", 0.5, 0, 0]], "relaxed_in": "r²SCAN", "starting_structure": "a calculated one from the Open Quantum Materials Database", "slab": {"atoms": 21, "thickness_A": 14.1, "surface_cell": {"a": 5.03, "b": 7.63, "gamma": 90.0}}}, "ground_state": {"method": "r²SCAN", "program": "dft", "energy_above_hull_meV_per_atom": 0, "magnetic_order": "none"}, "notes_on_the_results": {"notes": ["Another cut of this face gives 1.12 J/m², as the mean of its two sides.", "Another cut of this face gives 1.13 J/m²."]}, "run_times": {"this_property": ["The learned potential PET-OMat, first guess at the structure, which DFT may not use (7 atoms): 20 s on 4 vCPUs (AMD EPYC).", "The learned potential PET-OMat, screening and relaxations of candidate slabs, 3 runs (at most 112 atoms): from 37 s (1 face) to 3.0 min (14 faces) on 16 vCPUs (Intel Xeon), summing to 4.5 min.", "r²SCAN relaxation in a fixed cell, 5 runs (cell with vacuum): from 13 s (14 atoms, 64 k-points, 4 steps) to 2.7 min (42 atoms, 20 k-points, 6 steps) on 16 vCPUs, summing to 5.5 min.", "r²SCAN single point, 10 runs: from 8 s (14 atoms, 121 k-points, cell with vacuum) to 66 s (14 atoms, 672 k-points) on 16 vCPUs, summing to 5.6 min.", "Together these used 4.2 vCPU-hours.", "These runs were for 5 cuts of its faces together."]}}